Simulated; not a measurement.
{"formula": "Zn3P2S8", "space_group": "P-4n2", "property": "quasiparticle band gap", "method": {"name": "G₀W₀ from r²SCAN, without phonons or spin–orbit coupling, but for the values that name the coupling", "program": "dft", "known_error": "In our tests on 44 semiconductors without heavy atoms, none an oxide, G₀W₀ from r²SCAN missed the measured band gap by 0.15 eV on average, and was more often too wide."}, "notes": ["For the gap with spin–orbit coupling, each band edge is moved as the coupling moves it in r²SCAN.", "Excitons absorb light below this gap: by some tens of meV in a covalent semiconductor, by up to several tenths of an eV in an oxide, and by 1 to 4 eV where molecular ions or separate groups, such as NO₂⁻ or VO₄³⁻, hold them.", "The DFT code gives the quasiparticle levels, and our own scripts extrapolate them in plane waves and k-points and interpolate them onto a denser mesh of k-points."], "structure": {"cell": {"a": 7.833, "c": 9.096}, "sites": [["Zn", "2a", 0, 0, 0], ["Zn", "4h", 0, 0.5, 0.0154], ["P", "4f", 0.2423, 0.2577, 0.25], ["S", "8i", 0.0235, 0.7485, 0.8622], ["S", "8i", 0.0312, 0.237, 0.3749]], "relaxed_in": "r²SCAN", "starting_structure": "a measured one from the Crystallography Open Database"}, "values": {"band_gap_eV": 4.12, "gap_type": "direct", "valence_top_at": "Γ", "conduction_bottom_at": "Γ", "least_direct_gap_eV": 4.12, "numerical_error_eV": 0.06, "quasiparticle_weight_at_valence_top": 0.77, "quasiparticle_weight_at_conduction_bottom": 0.8, "gap_between_the_same_states_in_r²SCAN_eV": 2.72, "gap_between_the_same_states_with_bare_exchange_eV": 9.9, "band_gap_with_spin_orbit_eV": 4.12, "least_direct_gap_with_spin_orbit_eV": 4.12}, "measured": ["Measured: band gap 3.12 eV (optical)."], "ground_state": {"method": "r²SCAN", "program": "dft", "energy_above_hull_meV_per_atom": 0, "band_gap_eV": 2.72, "magnetic_order": "none"}, "notes_on_the_results": {"notes": ["On 8 k-points, with the screening and the empty bands cut off at 100 eV, G₀W₀'s gap is an unconverged 3.93 eV. Extrapolating the mesh, from 4 and 8 points, changes that by +0.04 eV. Extrapolating the basis, by runs with harder PAW files and cutoffs of up to 260 eV on a coarser mesh, and by a remainder that is fitted to higher cutoffs in small cells, changes it by +0.15 eV. The numerical error is about ±0.06 eV, mostly from the basis.", "Spin–orbit coupling changes r²SCAN's gap by under 0.02 eV."]}, "run_times": {"this_property": ["G₀W₀@r²SCAN quasiparticle energies with their ground state, 3 runs (26 atoms): from 18 s (1 k-point, 1,361 bands, 100 eV screening cutoff) to 50 s (4 k-points, 1,361 bands, 100 eV screening cutoff) on 4 vCPUs (AMD EPYC), summing to 97 s.", "G₀W₀@r²SCAN quasiparticle energies with their ground state, 2 runs (26 atoms): 25 s (1 k-point, 2,804 bands, 165 eV screening cutoff) and 41 s (8 k-points, 1,361 bands, 100 eV screening cutoff) on 16 vCPUs (AMD EPYC).", "G₀W₀@r²SCAN quasiparticle energies with their ground state (26 atoms, 1 k-point, 5,431 bands, 260 eV screening cutoff): 1.7 min on 60 vCPUs (AMD EPYC).", "r²SCAN single point with band energies (26 atoms, 3×3×3 k-mesh, bands at 1 k-point): 12 s on 4 vCPUs (AMD EPYC).", "r²SCAN+SOC single point with band energies (26 atoms, 3×3×3 k-mesh, with a search for the band edges over many further k-points): 24 s on 16 vCPUs (AMD EPYC).", "Together these used 2.2 vCPU-hours."]}}